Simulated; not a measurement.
{"film": "amorphous In–Ga–Zn oxide (In:Ga:Zn = 1:3:6)", "defect": "one H in an oxygen vacancy", "method": "Plane-wave PAW DFT in VASP 6.6.1, with the potentials In_d, Ga_d_GW, Zn, O and H, at 450 eV, in a periodic amorphous cell of about 72 metal atoms, made self-consistent at the one k-point (¼, ¼, ¼). Each run begins with a rough one in PBEsol, which in a charged cell gives a BRMIX warning, as it starts from neutral atoms. Every run is a single point at a structure that r²SCAN relaxed in our DFT code, in a cell that a learned potential had quenched. A defect's structure is a minimum from a search about one site. It needn't be the lowest there, nor its charge the stable one. The cell has one defect for about 100 O, and a uniform background cancels any charge. Its O are matched to the perfect film's by the least movement, which also names any vacant site, and a distance from the defect is from the nearest of that site and its H. r²SCAN and LAK are meta-GGAs, and HSE06 is a screened hybrid. A hyperfine coupling, as ESR or ENDOR sees it, is between the cell's one unpaired electron and a nucleus, with the atoms at rest, scalar relativity and no spin–orbit coupling. It has an isotropic (Fermi contact) part and a dipolar one, and its principal values include both. The core's polarisation is included for O, and left out for the metals. The nuclear g-factors are 5.586 for ¹H, −0.758 for ¹⁷O, 1.231 for ¹¹⁵In, 1.344 for ⁶⁹Ga and 0.350 for ⁶⁷Zn, from PySCF's table. An atom's spin is that within its own sphere, so the atoms' spins add up to less than one, and H's small sphere holds only about 37% of a neutral H atom's. The spread is the share of the atoms over which the spin lies, by the participation ratio of their spins' sizes. The pattern's standard deviation is that in field of all the ESR lines together, resolved splittings included, from the couplings of all the cell's In, Ga and H, taken as those isotopes, over all directions, at a g of 2 and in a much greater field. It isn't one line's width, and where one nucleus gives most of it, ESR may see separate lines. In, Ga and Zn count as bonded to O within 2.65, 2.35 and 2.5 Å, and to H within 2.45, 2.2 and 2.25, and H to O within 1.3.", "film's_making": "The film is modelled by 8 cubic, periodic and stoichiometric cells of 154 atoms, with no surface and no hydrogen of their own. A learned potential cooled each from a melt, at 10 K/ps from 1,900 to 700 K, at no pressure. r²SCAN relaxed the cells to zero pressure, though a cube keeps a shear stress of about 1 GPa, and aged them: it put a vacancy (neutral, and +2) or a proton at each O, or a hydride beside each metal atom, relaxed, undid that and relaxed again, and kept any form that was over 0.04 eV lower with no O–O or metal–metal bond. A wider search can still find lower ones. A sputtered or ALD film isn't made so, and its structure may differ.", "known_errors": "Such a form is almost never the stable one, and many sites have none. Of about 2,100, 99% lay over the mean of the two neighbouring charges in HSE06, and a neutral H atom by 1.7 to 3.2 eV. In eight small radicals in r²SCAN, each element's largest principal values were on average within 3% of those of PySCF with all electrons. In another, whose spin lies in a p orbital of O, r²SCAN's isotropic part there was 50% too large, and HSE06's 4%. At a Zn with spin in its d shell, the core's term that is left out can exceed the isotropic coupling. In six defects' cells in r²SCAN, four k-points moved the largest isotropic coupling by at most 3%, though in three the gap closed, so a larger cell, which wasn't tried, might not hold the electron so. LAK's and HSE06's values are at r²SCAN's structure, and would differ at their own. No second code has repeated a film.", "lab_check": "Against the largest principal values at ten nuclei, of interstitial Zn in ZnSe, H in CaF₂, muonium in MgO and the radicals ZnH, GaO and InO, HSE06's median miss was 5%, with eight within 30%, which passes our bars of 15% and three quarters. r²SCAN's was 5%, and LAK's 6%. But the only Ga and In among them, in GaO and InO, were 46 and 68% too small in HSE06, 30 and 44% in r²SCAN, and 10 and 12% in LAK. We found no measured coupling of a vacancy, or in a film.", "series": "Hyperfine couplings: single H atoms in oxygen vacancies in amorphous In–Ga–Zn oxide (In:Ga:Zn = 1:3:6)", "cell": {"name": "cell 5, site 132", "atoms_with_no_defect": "In7 Ga21 Zn42 O84", "side_Å": 12.36, "film's_density_g/cm³": 5.44}, "charge": "0", "hydrogen_is": "H on metal", "metals_about_the_vacant_site_in_the_perfect_film": "InGaZn2", "atoms_within_4_Å_of_the_defect_or_described_below,_by_their_numbers_in_this_cell,_xyz_in_Å": "the vacant site: 0.21 -0.54 0.01; H 153: 0.00 0.00 0.00; Zn 63: 0.20 -0.63 1.70; Ga 26: -1.83 0.13 -0.25; Zn 48: 1.31 -1.97 -0.56; In 6: 0.75 1.00 -1.62; O 148: -1.78 0.01 1.67; O 82: -1.22 0.35 -2.16; O 81: 2.36 1.35 -0.29; O 116: 1.74 -1.05 -2.20; Zn 68: -1.22 -2.93 0.20; O 98: -0.06 2.78 -0.42; O 109: -2.39 -1.60 -0.60; O 75: 0.62 1.15 2.60; O 114: 0.28 -3.60 -0.91; Zn 65: 2.02 2.02 1.53; O 76: -2.91 1.66 -0.37; Zn 41: -1.30 1.67 2.65; O 137: 2.79 -1.45 2.05; O 96: 0.32 -1.67 3.31; Ga 12: -1.81 3.10 0.00; Zn 62: -2.26 -1.23 -2.72; O 117: 3.01 -3.09 -0.37", "about_this_form": ["In r²SCAN this form's highest filled level lies over the conduction edge or within 0.3 eV of it, so in a larger cell the band may take its electrons."], "electrons": "one more than O²⁻, OH⁻, H⁻ and H₂ need", "spin's_spread": {"r²SCAN": 0.076, "LAK": 0.07, "HSE06": 0.065}, "atom_with_the_most_spin_in_its_sphere": {"r²SCAN": "Zn 48", "LAK": "Zn 48", "HSE06": "Zn 48"}, "nuclei,_which_are_any_H_and_the_atoms_with_the_most_spin_or_contact_density": [{"nucleus": "¹H of atom 153", "neighbours_(and_how_many_O_each_metal_has)": "Zn at 1.82 Å (3 O), Ga at 1.85 Å (4 O), In at 2.05 Å (5 O); nearest O at 2.44 and 2.51 Å", "spin_in_s,_p_and_d": {"r²SCAN": "0.028 0.003 0.000", "LAK": "0.025 0.003 0.000", "HSE06": "0.026 0.003 0.000"}, "isotropic_coupling_MHz": {"r²SCAN": 115, "LAK": 98, "HSE06": 101}, "principal_values_MHz": {"r²SCAN": [106, 110, 128], "LAK": [89, 92, 113], "HSE06": [91, 95, 115]}}, {"nucleus": "⁶⁷Zn of atom 48", "neighbours": "O at 1.94, 1.96 and 2.05 Å; nearest metal Zn at 2.81 Å", "from_the_defect_Å": 1.9, "in_the_perfect_film": "O at 1.92, 1.95, 1.97 and 2.02 Å; nearest metal Zn at 2.96 Å", "moved_from_there_Å": 0.3, "spin_in_s,_p_and_d": {"r²SCAN": "0.077 0.052 -0.003", "LAK": "0.083 0.059 -0.005", "HSE06": "0.082 0.054 -0.001"}, "isotropic_coupling_MHz": {"r²SCAN": 362, "LAK": 374, "HSE06": 369}, "principal_values_MHz": {"r²SCAN": [353, 354, 379], "LAK": [364, 365, 394], "HSE06": [359, 361, 388]}}, {"nucleus": "⁶⁷Zn of atom 63", "neighbours": "O at 1.93, 2.04 and 2.08 Å; H at 1.82 Å; nearest metal Zn at 2.84 Å", "from_the_defect_Å": 1.69, "in_the_perfect_film": "O at 1.90, 1.92, 1.99 and 2.08 Å; nearest metal Zn at 2.83 Å", "moved_from_there_Å": 0.27, "spin_in_s,_p_and_d": {"r²SCAN": "0.031 0.027 0.015", "LAK": "0.032 0.030 0.014", "HSE06": "0.035 0.031 0.014"}, "isotropic_coupling_MHz": {"r²SCAN": 143, "LAK": 141, "HSE06": 158}, "principal_values_MHz": {"r²SCAN": [135, 140, 154], "LAK": [132, 137, 153], "HSE06": [150, 154, 170]}}, {"nucleus": "¹⁷O of atom 114", "neighbours_(and_how_many_O_each_metal_has)": "Zn at 1.96 Å (3 O), Zn at 1.96 Å (4 O), Zn at 1.98 Å (4 O), Zn at 2.14 Å (5 O)", "from_the_defect_Å": 3.2, "in_the_perfect_film": "Zn at 1.95 Å (4 O), Zn at 1.97 Å (4 O), Zn at 1.98 Å (4 O), Zn at 2.09 Å (5 O)", "moved_from_there_Å": 0.07, "spin_in_s,_p_and_d": {"r²SCAN": "0.008 0.046 0.000", "LAK": "0.008 0.050 0.000", "HSE06": "0.008 0.046 0.000"}, "isotropic_coupling_MHz": {"r²SCAN": -75.5, "LAK": -73.8, "HSE06": -75.1}, "principal_values_MHz": {"r²SCAN": [-66.4, -66.7, -93.5], "LAK": [-64.8, -64.9, -91.8], "HSE06": [-65.4, -65.6, -94.2]}}, {"nucleus": "⁶⁹Ga of atom 26", "neighbours": "O at 1.85, 1.88, 1.92 and 2.02 Å; H at 1.85 Å; nearest metal Zn at 2.86 Å", "from_the_defect_Å": 1.85, "in_the_perfect_film": "O at 1.85, 1.92, 1.92, 2.02 and 2.03 Å; nearest metal Zn at 2.83 Å", "moved_from_there_Å": 0.17, "spin_in_s,_p_and_d": {"r²SCAN": "0.011 0.019 0.005", "LAK": "0.011 0.019 0.005", "HSE06": "0.012 0.019 0.005"}, "isotropic_coupling_MHz": {"r²SCAN": 213, "LAK": 212, "HSE06": 222}, "principal_values_MHz": {"r²SCAN": [199, 199, 240], "LAK": [197, 198, 241], "HSE06": [208, 209, 250]}}, {"nucleus": "¹⁷O of atom 96", "neighbours_(and_how_many_O_each_metal_has)": "Ga at 1.83 Å (4 O), Zn at 1.93 Å (3 O), In at 2.07 Å (5 O)", "from_the_defect_Å": 3.49, "in_the_perfect_film": "Ga at 1.83 Å (4 O), Zn at 1.90 Å (4 O), In at 2.06 Å (5 O)", "moved_from_there_Å": 0.09, "spin_in_s,_p_and_d": {"r²SCAN": "0.003 0.030 0.000", "LAK": "0.003 0.032 0.000", "HSE06": "0.003 0.029 0.000"}, "isotropic_coupling_MHz": {"r²SCAN": -27.7, "LAK": -27.6, "HSE06": -27.4}, "principal_values_MHz": {"r²SCAN": [-21.4, -21.6, -40.0], "LAK": [-21.2, -21.4, -40.1], "HSE06": [-21.1, -21.2, -39.8]}}, {"nucleus": "¹¹⁵In of atom 6", "neighbours": "O at 2.07, 2.12, 2.15, 2.30 and 2.34 Å; H at 2.05 Å; nearest metal Zn at 3.04 Å", "from_the_defect_Å": 2.05, "in_the_perfect_film": "O at 2.09, 2.12, 2.16, 2.23, 2.25 and 2.53 Å; nearest metal Ga at 3.01 Å", "moved_from_there_Å": 0.09, "spin_in_s,_p_and_d": {"r²SCAN": "0.005 0.005 0.004", "LAK": "0.005 0.006 0.003", "HSE06": "0.007 0.006 0.004"}, "isotropic_coupling_MHz": {"r²SCAN": 155, "LAK": 152, "HSE06": 188}, "principal_values_MHz": {"r²SCAN": [145, 147, 172], "LAK": [143, 144, 170], "HSE06": [177, 179, 207]}}], "ESR_pattern's_standard_deviation_mT": {"whole": {"r²SCAN": 20.2, "LAK": 18.8, "HSE06": 22.1}, "without_the_nucleus_that_adds_most": {"r²SCAN": 12.4, "LAK": 10.4, "HSE06": 10.8}}, "run_times": ["r²SCAN single point with spin, and hyperfine couplings, in VASP (154 atoms): 1,407 s on 16 vCPUs (Intel Xeon).", "LAK single point with spin, and hyperfine couplings, in VASP (154 atoms): 2,477 s on 16 vCPUs (AMD EPYC).", "HSE06 single point with spin, and hyperfine couplings, in VASP (154 atoms): 3,351 s on 32 vCPUs (AMD EPYC)."]}